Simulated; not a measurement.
{"formula": "TlAlGeS3", "space_group": "P2_1/m", "property": "point defect", "of": {"defect": "F on S's site", "site": ["S", "2e", 0.5937, 0.25, 0.9055]}, "method": {"name": "r²SCAN supercell at one k-point, searched from several starting structures in PBEsol, corrected for its size, and set against HSE06's band edges", "program": "VASP 6.6.1, with our DFT code for the band edges and the permittivity, and pydefect 0.10.1 for the correction"}, "notes": ["Only the nearest neighbours are listed, so longer bonds may be left out.", "The remaining notes are on the crystal's structure and ground state.", "With spin–orbit coupling a gap in r²SCAN is usually too narrow, so it needn't be nearer the real one than the gap without."], "caution": "Some of these results are doubtful; see the notes after them.", "structure": {"cell": {"a": 8.073, "b": 3.593, "c": 10.081, "beta": 110.19}, "sites": [["Tl", "2e", 0.2228, 0.25, 0.2556], ["Al", "2e", 0.6257, 0.25, 0.1481], ["Ge", "2e", 0.1456, 0.25, 0.5592], ["S", "2e", 0.152, 0.25, 0.7917], ["S", "2e", 0.5937, 0.25, 0.9055], ["S", "2e", 0.6422, 0.25, 0.3962]], "relaxed_in": "r²SCAN", "starting_structure": "a calculated one from the Open Quantum Materials Database"}, "values": {"host_band_gap_eV": 1.11, "stable_charges": [1, 0], "transition_levels": [{"charges": "+1/0", "above_valence_band_eV": 0.97, "below_conduction_band_eV": 0.14}], "formation_energy_with_fermi_level_at_valence_band_top_eV": {"+1": 0.86, "0": 1.84}, "formation_energy_with_fermi_level_in_mid_gap_eV": 1.42, "growth_for_these_energies": {"favours_the_defect": "most", "chemical_potentials_from_elements_at_0_K_eV": {"F": -4.39, "S": -0.61}, "in_equilibrium_with": ["the phases into which the crystal would decompose, in its place", "elemental Ge", "solid Tl₃Al₇S₁₂ from the Materials Project", "solid TlAlS₂ from the Materials Project", "solid Tl₂Ge₂S₅ from the Materials Project", "solid AlF₃ from the Materials Project"]}, "unpaired_electrons": {"+1": 0, "0": 1}}, "ground_state": {"method": "r²SCAN", "program": "our DFT code", "energy_above_hull_meV_per_atom": 59, "magnetic_order": "none"}, "notes_on_the_results": {"notes": ["Charges from +1 to −1 were calculated, in a supercell of 48 atoms whose images lie 10.5 Å apart. There, at one mean-value k-point, away from Γ, VASP relaxed 13 defect structures with PBEsol, and then, with r²SCAN, the best at each charge that the defect held. A relaxation stops, often at its first step in the second functional, once it is predicted to gain under 4 meV more in the first or 8 meV in the second, and that gain is counted. One that runs out of steps may have up to 50 meV left. The size correction (after Kumagai and Oba) uses a static permittivity of 14 to 29 by axis. Of three sites it is on the one that is lowest at a charge of +1, by 0.09 and 0.43 eV in PBEsol. Its other charges were started only there, and on another site its levels may differ.", "Aligned by the mean electrostatic potential, HSE06's valence-band top lies 0.13 eV below r²SCAN's, and its conduction-band bottom 0.08 eV above r²SCAN's, whose gap is 0.90 eV with the supercell's settings. These values leave out spin–orbit coupling, which narrows the ground state's gap by 0.20 eV. Unless it is said below, a deep level stays put while those edges move, so its depth changes by that edge's shift.", "At a charge of 0 the electron has a wide orbital made of the band's own states, so that electron's energy is counted from the conduction-band bottom, and moves with it from r²SCAN to HSE06.", "At a charge of +1, it has 2 Al at 1.91 to 1.96 Å and 1 Tl at 3.31 Å, where S had 3 Al at 2.37 to 2.45 Å and 2 Tl at 3.12 Å (of which 1 Tl is now 3.97 Å away and 1 Al is now 3.05 Å away), and lies 0.7 Å off the site. At a charge of 0, with one unpaired electron and 56% of the atoms' spin on three Tl, it has 2 Al at 1.90 to 1.97 Å and 1 Tl at 3.30 Å, where S had 3 Al at 2.37 to 2.45 Å and 2 Tl at 3.12 Å (of which 1 Tl is now 3.75 Å away and 1 Al is now 3.04 Å away), and lies 0.7 Å off the site.", "These energies put the crystal 59 meV per atom above its competing phases of other formulas, so it is taken as level with them, which narrows the chemical potentials' range or fixes them.", "At a charge of −1 the extra electrons spread widely from each of the search's usual starting structures that settled in PBEsol, whose conduction band lies too low. So four distorted starting structures were relaxed again at a k-point where that band lies 0.20 eV higher. The lowest structure that kept those electrons localised gave no such state back at the usual k-point, with its atoms held. A DX centre isn't ruled out.", "With the Fermi level at the valence-band top, the formation energy is 3.03 eV at a charge of −1. By these runs that charge is never stable, and in a larger cell the defect may not keep it.", "F₂ is taken as no richer than at 1000 K and 1 bar, and all else is at 0 K. No growth is in equilibrium with so unstable a crystal. Its own atoms' chemical potentials are on average 0.06 eV higher than those that are used, and one element's may be many times that, which would shift the formation energies, but not the levels.", "The remaining notes are on the crystal's structure and ground state.", "Without spin–orbit coupling, a narrow gap in r²SCAN of a compound of Sb, Te, Hg or Tl can be too wide as well as too narrow."], "on_the_method": {"known_error": "Twenty donors' levels were 0.15 eV from measured ones on average, but the seven deeper than 0.1 eV were 0.4 off and the worst 1.4; formation energies were 0.5 eV off for Schottky and Frenkel pairs, nearly all in halides, and a like calculation of neutral oxygen vacancies was 0.8 eV off."}}, "run_times": {"this_property": ["Our DFT code, r²SCAN single point, 2 runs (12 atoms): 10 s (40 k-points) and 19 s (144 k-points) on 4 vCPUs (Intel Xeon).", "Our DFT code, HSE06 single point with band energies (12 atoms, 70 k-points, bands at 5 k-points): 5.9 min on 16 vCPUs (Intel Xeon).", "Our DFT code, r²SCAN single point with band energies (12 atoms, 70 k-points, bands at 4 k-points): 11 s on 4 vCPUs (Intel Xeon).", "Our DFT code, r²SCAN DFPT Γ-point phonons, permittivity and Born charges with their ground state (12 atoms, 72 k-points, further k-points of its own for the field's response): 58 s on 16 vCPUs (AMD EPYC).", "Our DFT code, r²SCAN DFPT Γ-point phonons with their ground state (12 atoms, 336 k-points): 74 s on 16 vCPUs (Intel Xeon).", "pydefect, finite-size charge corrections, 13 runs: 2 s each on 4 vCPUs (AMD EPYC), summing to 26 s.", "Its runs, timed or not, include those on the perfect crystal, and any on an element, but not those behind its hull of competing phases."]}}